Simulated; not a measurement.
{"formula": "AgInSe2", "space_group": "I-42d", "property": "piezoelectric response", "method": {"name": "r²SCAN+rVV10, from the Berry phases and stresses of strained cells, the Born charges and the vibrations at Γ, at 0 K, with the response to a field in r²SCAN", "program": "dft", "known_error": "In our tests of r²SCAN on three crystals like wurtzite, d₃₃ was 2 to 20% from the measured one, and a soft crystal's coefficients, or those whose electrons' and atoms' parts largely cancel, can be much further off."}, "notes": ["The coefficients are the independent ones of one domain, in Voigt's notation, with x along a and y in the plane of a and b. e is for a held strain, and d for a free crystal.", "The remaining notes are on the crystal's structure and ground state.", "r²SCAN+rVV10 puts Cu's and Ag's filled d levels too high, so such a compound's gap is typically 0.6 to 1.1 eV too narrow, and can close."], "caution": "Some of these results are doubtful; see the notes after them.", "values": {"largest_longitudinal_e_C_per_m2": null, "largest_longitudinal_d_pC_per_N": null, "largest_shear_d_pC_per_N": null, "size_of_hydrostatic_d_pC_per_N": null, "largest_longitudinal_g_mV_m_per_N": null, "largest_thickness_coupling_k2_percent": null, "largest_shear_thickness_coupling_k2_percent": null, "largest_clamped_film_e31f_C_per_m2": null, "largest_harvesting_figure_GPa": null, "e_C_per_m2": null, "d_pC_per_N": null}, "structure": {"cell": {"a": 6.124, "c": 11.774}, "sites": [["Ag", "4a", 0, 0, 0], ["In", "4b", 0, 0, 0.5], ["Se", "8d", 0.2556, 0.25, 0.125]], "relaxed_in": "r²SCAN+rVV10", "starting_structure": "a measured one from the Crystallography Open Database"}, "ground_state": {"method": "r²SCAN+rVV10", "program": "dft", "energy_above_hull_meV_per_atom": 0, "magnetic_order": "none"}, "notes_on_the_results": {"notes": ["The numbers that follow are only as calculated, and are too unsure to count as results. The response to a field didn't converge with the k-points. The DFT code puts the error of ε∞ at 2.3.", "Piezoelectric stress coefficients, with x along a and y in the plane of a and b: e₁₄ = 0.31 and e₃₆ = 0.17 C/m². Strain coefficients, for a free crystal, as calculated but too unsure to count: d₁₄ = 19.4 and d₃₆ = 9.0 pC/N.", "Elastic constants, with the atoms free and no field: C₁₁ = 65.1, C₁₂ = 49.8, C₁₃ = 49.5, C₃₃ = 61.8, C₄₄ = 16.2 and C₆₆ = 19.3 GPa.", "The longitudinal e is largest in size along (x, y, z) = (0.58, 0.58, 0.58), at +0.31 C/m². Of that, −0.70 comes from the electrons with the atoms held, and +1.01 from the atoms' shifts.", "A plate's most nearly longitudinal thickness vibration has a coupling k² of up to 1.2%, with the plate's normal along (x, y, z) = (0.58, 0.58, 0.58). Along it, the static permittivity with the cell held is 11.4, and the stiffness against stretching is 77 GPa. A shear thickness vibration's k² is up to 5.8%, with the normal along the lattice's [110].", "In a film that its substrate holds in the plane, the transverse coefficient e₃₁,f, which is the charge on its faces for a stretch in the plane, is up to 0.37 C/m² in size, with the film's normal along (x, y, z) = (0.56, 0.56, 0.61). The harvesting figure e₃₁,f²/ε is up to 1.3 GPa, with the normal along (x, y, z) = (0.56, 0.56, 0.61), where the film's relative permittivity is 11.5.", "In size, the largest longitudinal d is 9.2 pC/N, along (x, y, z) = (0.58, 0.58, 0.58). The largest voltage coefficient g of a plate with electrodes on its faces, which is d over the free crystal's permittivity, both along its normal, is 87.2 mV m/N, along (x, y, z) = (0.58, 0.58, 0.57). The largest shear coefficient of any cut is 19.4 pC/N in size, with the field along a, and the shear in the plane normal to the field. The crystal isn't polar, so an equal pressure on all sides gives no polarisation."]}, "run_times": {"this_property": ["r²SCAN+rVV10 finite-difference Γ-point phonons with their ground state (8 atoms, 200 k-points): 2.4 min on 16 vCPUs (AMD EPYC).", "r²SCAN DFPT permittivity and Born charges with their ground state (8 atoms, 200 k-points, 800-point k-mesh for the field's response in a reduced basis): 5.4 min on 16 vCPUs (Intel Xeon).", "r²SCAN DFPT permittivity and Born charges with their ground state (8 atoms, 800 k-points, 1,920-point k-mesh for the field's response in a reduced basis): 10 min on 32 vCPUs (Intel Xeon).", "r²SCAN+rVV10 single point with Berry-phase polarisation (8 atoms, 8×8×8 k-mesh): 57 s on 4 vCPUs (AMD EPYC).", "r²SCAN+rVV10 single point with Berry-phase polarisation, 4 runs (8 atoms, 8×8×8 k-mesh): 68 s to 1.7 min each on 16 vCPUs, summing to 5.6 min.", "Together these used 9.1 vCPU-hours."]}}